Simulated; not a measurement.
{"formula": "WMoTe4", "space_group": "P-6m2", "property": "lattice thermal conductivity", "of": {"temperature_K": 300}, "method": {"name": "the phonons' Boltzmann equation with three-phonon, four-phonon and isotope scattering, and wave-like tunnelling between branches, on forces from r²SCAN+rVV10", "program": "The DFT code, phono3py 4.13 and FourPhonon 1.3, with our own scripts for the force constants", "known_error": "In our test of r²SCAN+rVV10 near 300 K on 14 crystals of layers or chains, and none of molecules, it was typically a factor of 1.4 from the measured value, and mostly too high."}, "notes": ["W and Mo are ordered here on sites with like surroundings, over which a real sample may mix them at random. The conductivity is the ordered model's. Scattering by disorder is left out, so the disordered alloy's may be several times lower, above all where it mixes unlike masses.", "The conductivity is a mean over directions, for the perfect lattice as it is at 0 K, whether or not that survives to this temperature.", "The force constants were fitted to the forces in 124 randomly displaced supercells, with Born charges found by perturbation theory with r²SCAN.", "Across weak bonds the value is the least sure: in three layered crystals, other random supercells moved it by 11 to 24%, and the ratio of the best direction to the worst by up to 37%.", "The strongest bonds set the cubic forces' share, which says little of a loosely held atom.", "The carriers' medians are weighted by the heat that each mode carries, and that of the free path needn't be the product of the other two. These medians follow whichever modes still carry the heat, so more scattering can raise them.", "The carriers' speed along a direction is only its part that way, and the figures that name no direction are of the mean.", "Branches are counted from the lowest at each wavevector.", "The phonons' mesh has 2,205 wavevectors, and a listed mode's share of the heat is that of all its equivalent wavevectors together. The modes nearest Γ also stand for the longer waves that the mesh misses, so their shares, and those of the lowest frequencies, depend on the mesh.", "The grains' walls are taken to scatter every phonon. The values by axis within one grain include tunnelling.", "An element's sites are numbered in the order in which the structure lists them.", "Wavevectors q are in the reciprocal axes of the conventional cell.", "The values leave out spin–orbit coupling.", "The remaining notes are on the crystal's structure and ground state.", "Without spin–orbit coupling, a narrow gap in r²SCAN+rVV10 of a compound of Sb, Te, Hg or Tl can be too wide as well as too narrow.", "With spin–orbit coupling a gap in r²SCAN+rVV10 is usually too narrow, so it needn't be nearer the real one than the gap without."], "caution": "The crystal's structure or ground state is in some doubt; see the notes after the results.", "values": {"conductivity_W_per_m_K": 18, "conductivity_by_axis_W_per_m_K": {"a": 25, "b": 25, "c": 1.7}, "isotopically_pure_conductivity_W_per_m_K": 18, "conductivity_in_100_nm_grains_W_per_m_K": 8.4, "conductivity_by_axis_within_one_100_nm_grain_W_per_m_K": {"a": 12, "b": 12, "c": 0.51}, "frequency_below_which_heat_is_carried_in_100_nm_grains_cm-1": {"50%": 62, "90%": 99}, "percent_of_heat_by_the_lowest_three_branches_in_100_nm_grains": 50, "lattice_thermal_diffusivity_mm2_per_s": 11, "isochoric_heat_capacity_MJ_per_m3_K": 1.53, "heat_carriers": {"median_free_path_nm": 110, "median_speed_km_per_s": 2.1, "median_lifetime_ps": 42, "percent_of_heat_capacity_that_carries_half_the_heat": 3.5}, "heat_carriers_along_the_best_direction": {"median_speed_km_per_s": 1.8, "median_lifetime_ps": 42, "percent_of_heat_capacity_that_carries_half_the_heat": 2.3}, "heat_carriers_along_the_worst_direction": {"median_speed_km_per_s": 1.2, "median_lifetime_ps": 130, "percent_of_heat_capacity_that_carries_half_the_heat": 0.12}, "frequency_below_which_heat_is_carried_cm-1": {"50%": 50, "90%": 88}, "percent_of_heat_by_frequency_cm-1": {"0 to 20": 9, "20 to 30": 12, "30 to 40": 13, "40 to 50": 15, "50 to 60": 14, "60 to 70": 12, "70 to 80": 9, "80 to 90": 6, "90 to 100": 4, "over 100": 5}, "percent_of_heat_by_branch": {"1": 16, "2": 17, "3": 20, "4": 14, "5": 17, "6": 13, "7 to 18": 3}, "modes_that_carry_the_most_heat": [{"branch": 3, "at": "q = (1/21, 0, 1/5)", "equivalent_wavevectors": 12, "frequency_cm-1": 21, "speed_km_per_s": 3.4, "lifetime_ps": 170, "percent_of_heat": 2.7}, {"branch": 3, "at": "q = (1/21, 0, 0)", "equivalent_wavevectors": 6, "frequency_cm-1": 20, "speed_km_per_s": 3.7, "lifetime_ps": 220, "percent_of_heat": 2.4}, {"branch": 5, "at": "q = (2/21, 1/21, 1/5)", "equivalent_wavevectors": 24, "frequency_cm-1": 50, "speed_km_per_s": 3.1, "lifetime_ps": 62, "percent_of_heat": 1.3}, {"branch": 2, "at": "q = (1/21, 0, 1/5)", "equivalent_wavevectors": 12, "frequency_cm-1": 14, "speed_km_per_s": 2.2, "lifetime_ps": 200, "percent_of_heat": 1.3}, {"branch": 2, "at": "q = (1/21, 0, 0)", "equivalent_wavevectors": 6, "frequency_cm-1": 13, "speed_km_per_s": 2.4, "lifetime_ps": 270, "percent_of_heat": 1.1}, {"branch": 5, "at": "q = (1/21, 1/21, 1/5)", "equivalent_wavevectors": 12, "frequency_cm-1": 34, "speed_km_per_s": 3.2, "lifetime_ps": 93, "percent_of_heat": 1.1}, {"branch": 5, "at": "q = (2/21, 1/21, 2/5)", "equivalent_wavevectors": 24, "frequency_cm-1": 50, "speed_km_per_s": 3.0, "lifetime_ps": 55, "percent_of_heat": 1.1}, {"branch": 6, "at": "q = (2/21, 1/21, 2/5)", "equivalent_wavevectors": 24, "frequency_cm-1": 56, "speed_km_per_s": 3.2, "lifetime_ps": 42, "percent_of_heat": 1.0}], "heat_capacity_weighted_anharmonic_linewidth_percent_of_frequency": 0.37, "cubic_forces_at_classical_thermal_displacements_percent_of_harmonic": 14, "four_phonon_percent_of_heat_carrying_phonons_scattering": 4, "tunnelling_percent_of_conductivity": 0}, "structure": {"cell": {"a": 3.54, "c": 14.195}, "sites": [["W", "1a", 0, 0, 0], ["Mo", "1d", "1/3", "2/3", 0.5], ["Te", "2g", 0, 0, 0.3736], ["Te", "2h", "1/3", "2/3", 0.1267]], "relaxed_in": "r²SCAN+rVV10", "starting_structure": "a calculated one from the Alexandria database"}, "ground_state": {"method": "r²SCAN+rVV10", "program": "dft", "energy_above_hull_meV_per_atom": 15, "magnetic_order": "none"}, "notes_on_the_results": {"notes": ["The conductivity would be 5% higher without four-phonon scattering, and 13% lower in the relaxation-time approximation.", "Our own correction for the longest sound waves, which phono3py's mesh samples poorly, gives 5% of the conductivity.", "By the fitted force constants, the lowest optical mode at Γ is 23 cm⁻¹, moving the atoms mostly perpendicular to c, with 66% of its kinetic energy on Te (40% on Te1 and 26% on Te2), 19% on W and 15% on Mo; and the lowest mode of the waves that double the cell, at A, is 15 cm⁻¹, moving the atoms mostly perpendicular to c, with 58% of its kinetic energy on Te (58% on Te2) and 42% on W. Under 40 cm⁻¹ the fit can be off by tens of cm⁻¹, and can hide a weak instability. A mode can be low because its atoms are heavy, so these shares needn't show which atom is held most loosely.", "A separate calculation of its harmonic spectrum, by frozen waves, found no imaginary mode at its own wavevectors.", "The remaining notes are on the crystal's structure and ground state.", "Another structure of this formula, one from Alexandria in space group Cm, lies 7 meV per atom below the crystal."]}, "run_times": {"this_property": ["Drawing of randomly displaced supercells: 1 s on 4 vCPUs (AMD EPYC).", "r²SCAN+rVV10 single point, 98 runs: from 4 s (24 atoms, 15 k-points) to 25 s (30 atoms, 20 k-points) on 16 vCPUs, summing to 17 min.", "r²SCAN+rVV10 single point, 30 runs (18 atoms): from 14 s (18 k-points) to 34 s (20 k-points) on 4 vCPUs (Intel Xeon), summing to 11 min.", "r²SCAN DFPT permittivity and Born charges with their ground state (6 atoms, 243 k-points, further k-points of its own for the field's response): 12 s on 16 vCPUs (AMD EPYC).", "phono3py and FourPhonon, phonon Boltzmann transport with three-phonon scattering and randomly sampled four-phonon processes, after a fit of force constants to given forces (6 atoms, 2,205 three-phonon q-points): 3.7 min on 16 vCPUs (AMD EPYC).", "Together these used 6.3 vCPU-hours."]}}